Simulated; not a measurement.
{"formula": "CdGaPS", "space_group": "R3m", "property": "surface energy and band edges", "of": {"face": "(1 1 -2 0)", "termination": "CdGaPS, with CdGaPS at 1.97 Å beneath it as cut"}, "method": {"name": "r²SCAN on a slab, with HSE06 for the band edges that are marked so", "program": "dft", "known_error": "In our tests on ten faces, ionisation energies were on average 0.4 eV off in HSE06 and 0.8 in r²SCAN, and up to 1.1 and 1.7 too low (MgO), and seven faces' affinities 0.3 and 0.4 eV off on average, and up to 0.9 and 1.2; the surface energy is untested."}, "notes": ["The cut breaks 4.4 Cd–S (2.54 Å) and 4.4 Ga–P (2.39 Å) bonds per nm², for the two new faces together.", "The slab is bare and stoichiometric. A learned potential (PET-OMat) chose its cut and starting positions, from which r²SCAN relaxed it, with its middle held. A reconstruction may have been missed.", "The remaining notes are on the crystal's structure and ground state.", "The gap in r²SCAN is typically 20 to 30% too narrow, by our tests."], "structure": {"cell": {"a": 3.949, "c": 19.997}, "sites": [["Cd", "3a", 0, 0, 0], ["Ga", "3a", 0, 0, 0.4949], ["P", "3a", 0, 0, 0.1261], ["S", "3a", 0, 0, 0.6112]], "relaxed_in": "r²SCAN", "starting_structure": "a calculated one, made by putting other elements into a structure from the Materials Project or the Crystallography Open Database and relaxing it with the learned potential PET-OMat", "slab": {"atoms": 40, "thickness_A": 19.7, "surface_cell": {"a": 6.84, "b": 7.04, "gamma": 71.1}}}, "values": {"surface_energy_J_per_m2": 0.6, "ionisation_energy_eV": 5.75, "electron_affinity_eV": 4.07, "ionisation_energy_hse06_eV": 6.03, "electron_affinity_hse06_eV": 3.9, "gap_at_face_eV": 1.68, "tensile_surface_stress_averaged_over_directions_N_per_m": 0.6, "outer_atoms_move_out_from_slab_middle_A": {"Cd": -0.3, "Ga": -0.52, "P": 0.11, "S": 0.27}}, "ground_state": {"method": "r²SCAN", "program": "dft", "energy_above_hull_meV_per_atom": 39, "magnetic_order": "none"}, "run_times": {"this_property": ["The learned potential PET-OMat, first guess at the structure, which DFT may not use (4 atoms): 11 s on 4 vCPUs (AMD EPYC).", "The learned potential PET-OMat, screening and relaxations of candidate slabs, 5 runs (at most 128 atoms): from 38 s (1 face) to 2.4 min (12 faces) on 16 vCPUs, summing to 5.5 min.", "r²SCAN relaxation in a fixed cell (28 atoms, 9 k-points, cell with vacuum, 4 steps): 45 s on 4 vCPUs (Intel Xeon 6975P-C).", "r²SCAN relaxation in a fixed cell (40 atoms, 9 k-points, cell with vacuum, 4 steps): 33 s on 16 vCPUs (AMD EPYC).", "r²SCAN single point, 12 runs: from 10 s (28 atoms, 9 k-points, cell with vacuum) to 2.6 min (32 atoms, 98 k-points, cell with vacuum) on 16 vCPUs (AMD EPYC), summing to 12 min.", "r²SCAN single point, 8 runs: from 7 s (4 atoms, 144 k-points) to 2.0 min (4 atoms, 2,450 k-points) on 4 vCPUs, summing to 4.8 min.", "r²SCAN single point with band energies (40 atoms, 9 k-points, bands at 20 k-points, cell with vacuum): 54 s on 16 vCPUs (AMD EPYC).", "r²SCAN single point with band energies (4 atoms, 108 k-points, bands at 1 k-point): 5 s on 4 vCPUs (AMD EPYC).", "HSE06 single point (4 atoms, 108 k-points): 7 s on 16 vCPUs (AMD EPYC).", "HSE06 single point (28 atoms, 4 k-points, cell with vacuum): 4.8 min on 16 vCPUs (AMD EPYC).", "Together these used 6.7 vCPU-hours.", "These runs were for 6 cuts of its faces together."]}}